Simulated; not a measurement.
{"formula": "C7H10Cl3NO4", "space_group": "P3_1", "property": "band gap", "method": {"name": "HSE06, without phonons or spin–orbit coupling, but for the values that name the coupling", "program": "dft", "known_error": "In our tests on crystals of molecules or rare-gas atoms, HSE06's gap was 2 to 4.6 eV narrower than our G₀W₀'s and 3.8 narrower than one measured band gap, though 0.3 above one edge of absorption."}, "values": {"band_gap_eV": 5.79, "gap_type": "indirect, but nearly direct", "valence_top_at": "A", "conduction_bottom_at": "L", "least_direct_gap_eV": 5.81, "least_direct_gap_at": "L", "band_gap_with_spin_orbit_eV": 5.79}, "structure": {"cell": {"a": 9.617, "c": 9.944}, "sites": [["C", "3a", 0.0194, 0.2444, 0], ["C", "3a", 0.0454, 0.305, 0.514], ["C", "3a", 0.0579, 0.5083, 0.9503], ["C", "3a", 0.1359, 0.4237, 0.0222], ["C", "3a", 0.3655, 0.1387, 0.2169], ["C", "3a", 0.3783, 0.1447, 0.6696], ["C", "3a", 0.4332, 0.1953, 0.8131], ["H", "3a", 0.0379, 0.2052, 0.9022], ["H", "3a", 0.029, 0.169, 0.0767], ["H", "3a", 0.062, 0.6066, 1.0074], ["H", "3a", 0.1073, 0.5517, 0.8508], ["H", "3a", 0.1479, 0.4514, 0.1295], ["H", "3a", 0.206, 0.7448, 0.649], ["H", "3a", 0.3526, 0.2306, 0.9792], ["H", "3a", 0.3678, 0.2386, 0.6175], ["H", "3a", 0.4979, 0.1416, 0.4983], ["H", "3a", 0.6136, 0.1903, 0.6349], ["O", "3a", 0.3313, 0.2235, 0.8788], ["O", "3a", 0.3671, 0.2357, 0.1332], ["O", "3a", 0.4406, 0.1691, 0.3244], ["O", "3a", 0.553, 0.2014, 0.8599], ["N", "3a", 0.4981, 0.1165, 0.5987], ["Cl", "3a", 0.0852, 0.1779, 0.4105], ["Cl", "3a", 0.1002, 0.4867, 0.4254], ["Cl", "3a", 0.1632, 0.3495, 0.6622]], "relaxed_in": "r²SCAN+rVV10", "starting_structure": "a measured one from the Crystallography Open Database"}, "ground_state": {"method": "r²SCAN+rVV10", "program": "dft", "energy_above_hull_meV_per_atom": 226, "band_gap_eV": 4.4, "magnetic_order": "none"}, "notes_on_the_results": {"notes": ["Spin–orbit coupling doesn't change the gap in r²SCAN on this structure, and so is taken not to change HSE06's."]}, "run_times": {"this_property": ["HSE06 single point with band energies (75 atoms, 9 k-points, bands at 4 k-points): 3.2 min on 16 vCPUs (Intel Xeon).", "r²SCAN single point, 2 runs (75 atoms): 19 s (18 k-points) and 34 s (4×4×4 k-mesh) on 16 vCPUs (Intel Xeon).", "r²SCAN single point with band energies, 2 runs (75 atoms, 18 k-points): 31 s (bands at 9 k-points) and 54 s (bands at 38 k-points) on 16 vCPUs (Intel Xeon).", "r²SCAN+SOC single point with band energies (75 atoms, 18 k-points, with a search for the band edges over many further k-points): 3.1 min on 16 vCPUs (Intel Xeon).", "Together these used 2.3 vCPU-hours.", "Of these, the runs added for a study of the band edges with spin–orbit coupling (methods run: r²SCAN, r²SCAN+SOC) used 86 vCPU-minutes.", "A calculation may also rest on runs that weren't added for it."]}}